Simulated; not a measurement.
{"material": "amorphous Sc₂O₃", "defect": "interstitial Al", "method": "These results are calculated by density functional theory, in the hybrid HSE06 unless a key names another functional. The film is modelled by 6 periodic cells, with no surface, which were chosen from 11 for a low energy and a wide gap. First the learned potential PET-MAD-S 1.6 quenched them from the melt at about 300 K/ps, with springs to keep hot anions from pairing. r²SCAN then aged each by keeping whichever of over 100 local disturbances lowered it, and r²SCAN+rVV10 relaxed it to zero stress. Plain r²SCAN then relaxed its atoms once more. Each site is a random hollow of a cell. The film only relaxes about the defect, and isn't melted or annealed with it, so an impurity that was there during growth may be bonded otherwise. The search can move the defect by a bond or more, and to another place at each charge. Our plane-wave PAW DFT code relaxed each charge at fixed volume and spin, first in r²SCAN (500 eV) from distorted starts and from the neighbouring charges' structures, and then in HSE06 (450 eV) from the best of those, at Γ. Spin–orbit coupling and zero-point motion are left out. Charged cells have Kumagai and Oba's correction, and vertical levels that of Gake et al., both in our own code, with the film's dielectric constants from perturbation theory in r²SCAN, at Γ in one to three of its cells.", "known_error": "In our tests, mostly on vacancies, H and main-group guests in oxides and nitrides, a site's thermodynamic level in HSE06 moved by 0.05 eV in VASP at the same structures (root mean square), by 0.2 in a cell four times as large, and by 0.2 with 60% more starts, which moved a mean of six sites by 0.1. Most hardly moved, and a few by 1 eV or more. Those starts moved HSE06's vertical levels by 0.4 eV, and formation energies in both HSE06 and r²SCAN by 0.2, apart from two sites in Si₃N₄. Where we compared them, HSE06's gaps of such cells lay from about 1.5 eV under measured ones (SiO₂ and AlN) to about 1 over (Nb₂O₅), so whether a level near an edge is in a real film's gap isn't settled.", "check_against_measurements": "In HSE06, eleven vertical levels in amorphous oxides were 0.9 eV from measured absorption, photoemission and detrapping energies (root mean square), which misses our bar of 0.6, though an absorption also has the attraction that these leave out. The error in a change was 1.2 eV, against 2.1 for predicting none. HSE06's thermodynamic levels in two silicate glasses failed against redox potentials in melts: under 80% of pairs were in order, and changes were worse than predicting none. A melt compensates each charge and these cells don't, and the errors follow the defect's charge, by about 1 eV for each unit.", "definitions": "A level is the Fermi level at which two relaxed charges are equal in energy, whatever barrier lies between them. A vertical level keeps the atoms of its first charge, and has no attraction between electron and hole. Each method's edges are its own highest filled and lowest empty levels of the same cell with nothing added. They can be tail states, and they and the film's own traps can lie on the miscoordinated atoms that a fast quench leaves. U is the level at which a charge gains an electron less that at which it loses one. It is given only at sites where every carrier is on or beside the defect, and the spin on the Al changes in both steps with no bond between anions made or broken, so its mean needn't be the difference of the mean levels. A carrier counts as spread if under about half of it lies in a sphere of 15 atoms' volume. So small a cell can't hold a shallow, hydrogen-like state. A state with no unpaired electron is spin-restricted. Each method has its own state of each charge, which is the lowest that it found, except that one with a spread carrier has to be 0.7 eV lower to count, and one with a carrier trapped elsewhere 0.5 eV. Charges that weren't tried can be lower, as the film itself can trap further carriers. A bond is any contact within 0.45 Å of the covalent radii's sum that no third atom bridges at over 80°. Formation energies have the Fermi level at the method's own valence edge, and exchange atoms with fcc Al. They leave out what the glass itself gained, where undoing the defect shows a gain. If the Al held all the change, its formal valence would be the charge.", "charges_tried": ["+3", "+2", "+1"], "sites": 5, "further_sites_left_out_as_their_cells_began_to_crystallise_in_the_search": ["site 2 of 6"], "levels": [{"charges": "+3/+2", "above_valence_edge_in_hse06_ev": {"mean": 4.6, "standard_deviation": 0.36, "sites": 5}, "below_conduction_edge_in_hse06_ev": {"mean": 0.85, "standard_deviation": 0.37, "sites": 5}, "above_valence_edge_by_site_in_hse06_ev": [4.67, 4.06, 4.48, 5.05, 4.72], "above_valence_edge_where_all_carriers_are_on_or_beside_the_defect_in_hse06_ev": {"mean": 4.81, "standard_deviation": 0.2, "sites": 3}, "above_valence_edge_in_r2scan_ev": {"mean": 3.76, "standard_deviation": 0.36, "sites": 5}, "notes_on_hse06": ["At 2 of the 5 sites a carrier lies mainly on the film's atoms beyond the defect's first neighbours at charge +2, in a trap that the film has anyway or that the defect made.", "At 1 of the 5 sites the spin changes on the atoms beside the Al, and hardly on the Al itself."]}, {"charges": "+2/+1", "above_valence_edge_in_hse06_ev": {"mean": 3.96, "standard_deviation": 0.4, "sites": 5}, "below_conduction_edge_in_hse06_ev": {"mean": 1.49, "standard_deviation": 0.39, "sites": 5}, "above_valence_edge_by_site_in_hse06_ev": [4.08, 4.38, 4.06, 3.29, 3.99], "above_valence_edge_where_all_carriers_are_on_or_beside_the_defect_in_hse06_ev": {"mean": 3.79, "standard_deviation": 0.43, "sites": 3}, "above_valence_edge_in_r2scan_ev": {"mean": 3.27, "standard_deviation": 0.38, "sites": 5}, "notes_on_hse06": ["At 1 of the 5 sites a carrier lies mainly on the film's atoms beyond the defect's first neighbours at charge +2 and +1, in a trap that the film has anyway or that the defect made.", "At 1 of the 5 sites a carrier lies mainly on the film's atoms beyond the defect's first neighbours at charge +2, in a trap that the film has anyway or that the defect made.", "At 1 of the 5 sites the spin changes on the atoms beside the Al, and hardly on the Al itself."]}, {"charges": "+3/+1", "above_valence_edge_in_hse06_ev": {"mean": 4.28, "standard_deviation": 0.09, "sites": 5}, "below_conduction_edge_in_hse06_ev": {"mean": 1.17, "standard_deviation": 0.06, "sites": 5}, "above_valence_edge_by_site_in_hse06_ev": [4.38, 4.22, 4.27, 4.17, 4.36], "above_valence_edge_where_all_carriers_are_on_or_beside_the_defect_in_hse06_ev": {"mean": 4.29, "standard_deviation": 0.09, "sites": 4}, "above_valence_edge_in_r2scan_ev": {"mean": 3.52, "standard_deviation": 0.12, "sites": 5}, "notes_on_hse06": ["At 1 of the 5 sites a carrier lies mainly on the film's atoms beyond the defect's first neighbours at charge +1, in a trap that the film has anyway or that the defect made."]}], "vertical_levels": [{"from_charge": "+2", "to_charge": "+3", "above_valence_edge_in_hse06_ev": {"mean": 1.52, "sites": 1}, "below_conduction_edge_in_hse06_ev": {"mean": 3.8, "sites": 1}, "above_valence_edge_by_site_in_hse06_ev": [null, null, null, 1.52, null], "notes_on_hse06": ["At 4 of the 5 sites there is no value, as a carrier lay away from the defect, the orbital nearest the gap wasn't the defect's, the changed state wasn't found on it, or a calculation failed. The mean leaves such sites out."]}, {"from_charge": "+2", "to_charge": "+1", "above_valence_edge_in_hse06_ev": {"mean": 4.43, "sites": 1}, "below_conduction_edge_in_hse06_ev": {"mean": 0.89, "sites": 1}, "above_valence_edge_by_site_in_hse06_ev": [null, null, null, 4.43, null], "notes_on_hse06": ["At 4 of the 5 sites there is no value, as a carrier lay away from the defect, the orbital nearest the gap wasn't the defect's, the changed state wasn't found on it, or a calculation failed. The mean leaves such sites out."]}, {"from_charge": "+1", "to_charge": "+2", "above_valence_edge_in_hse06_ev": {"mean": 2.28, "standard_deviation": 0.3, "sites": 4}, "below_conduction_edge_in_hse06_ev": {"mean": 3.21, "standard_deviation": 0.25, "sites": 4}, "above_valence_edge_by_site_in_hse06_ev": [2.68, null, 2.33, 2.1, 2.0], "notes_on_hse06": ["At 1 of the 5 sites there is no value, as a carrier lay away from the defect, the orbital nearest the gap wasn't the defect's, the changed state wasn't found on it, or a calculation failed. The mean leaves such sites out."]}], "u_by_charge_in_hse06_ev": {"+2": {"mean": -1.17, "standard_deviation": 0.83, "sites": 2}}, "states_in_hse06": [{"charge": "+3", "sites_where_it_is_the_lowest_of_the_charges_tried_somewhere_in_the_gap": 5, "sites_by_unpaired_electrons": {"0": 5}, "bonds_of_the_added_Al": {"O": {"mean_number": 4.2, "mean_length_angstrom": 1.79}}, "formation_energy_in_r2scan_ev": {"mean": -9.44, "standard_deviation": 0.35, "sites": 5}}, {"charge": "+2", "sites_by_where_its_carriers_lie": {"on or beside the defect": 3, "some trapped elsewhere in the film": 2}, "sites_where_it_is_the_lowest_of_the_charges_tried_somewhere_in_the_gap": 1, "sites_by_unpaired_electrons": {"1": 5}, "sites_by_element_with_most_spin": {"Sc": 4, "Al": 1}, "the_guests_spin_and_bonds_are_of": "the 3 of these sites with no carrier elsewhere", "spin_on_the_added_Al_where_the_state_has_unpaired_electrons": {"mean": 0.26, "standard_deviation": 0.15, "sites": 3}, "bonds_of_the_added_Al": {"O": {"mean_number": 3.7, "mean_length_angstrom": 1.8}, "Sc": {"mean_number": 0.3, "mean_length_angstrom": 3.23}}, "formation_energy_in_r2scan_ev": {"mean": -5.68, "standard_deviation": 0.67, "sites": 5}}, {"charge": "+1", "sites_by_where_its_carriers_lie": {"on or beside the defect": 4, "some trapped elsewhere in the film": 1}, "sites_where_it_is_the_lowest_of_the_charges_tried_somewhere_in_the_gap": 5, "sites_by_unpaired_electrons": {"0": 5}, "the_guests_spin_and_bonds_are_of": "the 4 of these sites with no carrier elsewhere", "bonds_of_the_added_Al": {"O": {"mean_number": 3.2, "mean_length_angstrom": 1.86}, "Sc": {"mean_number": 1.0, "mean_length_angstrom": 3.03}}, "formation_energy_in_r2scan_ev": {"mean": -2.41, "standard_deviation": 0.43, "sites": 5}}], "film": {"cells": 6, "atoms_in_a_cell": {"O": 63, "Sc": 42}, "atoms_of_all_its_cells_by_number_of_bonds_in_r2scan": {"O": {"3": 54, "4": 289, "5": 35}, "Sc": {"5": 50, "6": 171, "7": 31}}, "density_in_r2scan_rvv10_g_per_cm3": 3.82, "static_dielectric_constant_in_r2scan": 20.23, "electronic_dielectric_constant_in_r2scan": 4.37, "gap_in_hse06_ev": 5.48, "gap_in_r2scan_ev": 4.2, "cells_found_to_trap_one_hole_stably_with_nothing_added_in_hse06": "6 of 6", "level_of_that_hole_above_valence_edge_in_hse06_ev": {"mean": 0.9, "standard_deviation": 0.07, "sites": 6}, "cells_found_to_trap_one_electron_stably_with_nothing_added_in_hse06": "6 of 6", "level_of_that_electron_above_valence_edge_in_hse06_ev": {"mean": 4.99, "standard_deviation": 0.14, "sites": 6}}, "run_times": ["a batch of r²SCAN relaxations in our DFT code, 111 runs (105 to 106 atoms): 13 to 502 s each on 16 vCPUs (AMD EPYC, Intel Xeon).", "a batch of HSE06 relaxations in our DFT code, 30 runs (105 to 106 atoms): 36 to 592 s each on 16 vCPUs (AMD EPYC).", "a batch of HSE06 single points in our DFT code, 5 runs (106 atoms): 70 to 145 s each on 16 vCPUs (AMD EPYC)."]}